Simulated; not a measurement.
{"step": "CH3CHCH* → CH3CCH* + H*", "face": "Ir(100)", "about": "Part of a network of reactions for the thermal atomic layer deposition of Ir on itself. The slab was cut from the crystal at rev-vdW-DF2's lattice (a = 3.859 Å), and is 7.7 Å thick, with its lowest 60% of atoms held. In rev-vdW-DF2 its surface energy is 22% above that of the lowest face that was tried, (111). In rev-vdW-DF2's tests of this slab with Cl, CO and an adatom, a finer k-mesh than the energies' moved an energy of adsorption by up to 0.009 eV (0.5%), a wider cell (where the site was the same) by 0.02 eV (0.9%), and more held layers by 0.06 eV (3.3%), where the percentages are of those energies' mean size. This face is as it was cut. A real clean Ir(100) takes on a denser, nearly hexagonal top layer, which many adsorbates undo, and which wasn't calculated.", "method": "Plane-wave PAW DFT in our DFT code. rev-vdW-DF2 made the structures and vibrations, from starts that learned potentials proposed, and r²SCAN+rVV10, optB88-vdW and RPBE are single points on those structures. optB88-vdW is close kin to rev-vdW-DF2, so their agreement shows little, and RPBE has no dispersion, so it binds large fragments too weakly. A star marks what is adsorbed. Each fragment is alone in its cell on a clean face, where a film that grows is crowded and rough. Energies are electronic, with no zero-point energy unless they say so. The slab is Ir80, with its lowest 48 atoms held, in a cell of 1.19 nm² by 25 Å, with a dipole correction. Its k-mesh is 2×2 shifted for structures and 3×3 shifted for energies, which are extrapolated from a Gaussian smearing of 0.2 eV. Each energy had a search for lower electronic states. rev-vdW-DF2's also tested for a magnet, and the other methods have spin only where it found one. Wavenumbers are with the slab held still, so by the reduced mass the stretch of a bond to one of its atoms is too low, by up to about half where that atom is much the lighter. Reactants and products are each at their lowest found, and apart, from runs that aren't among those timed here. Atoms count as bonded within 1.22 times the sum of their covalent radii plus 0.1 Å, and hollows of different stacking aren't told apart.", "search": "The learned potential PET-MAD began 18 scans and 40 guesses with the bonds half made, and refined the lowest, which it also tried at 24 other places. Another learned potential climbed from 32 copies of the lowest tops. DFT tried 3 of the lowest paths, and a lower one may exist. Moves between sites and conformers are taken to be faster than the step. One calculator jumped between all these structures, which is the likely cause of any warning on its trajectory's energy.", "known_errors": ["Against 15 barriers of small molecules on Ru, Rh, Ir and NiAl, derived from measurements (three are those of functionals that match molecular beams, one of them RPBE), the mean absolute error was 0.41 eV (46% of the mean size) in rev-vdW-DF2, 0.50 (55%) in r²SCAN+rVV10, 0.35 (39%) in optB88-vdW and 0.16 (18%) in RPBE. On average rev-vdW-DF2 put the 7 from the gas 0.56 eV (77%) too low, the 5 splittings on the surface 0.29 eV (31%) too low and the 3 recombinations 0.28 eV (22%) too high. In rev-vdW-DF2, 29 differences between them of over 0.2 eV (0.87 on average) were 58% off, and 86% had the right sign. So rev-vdW-DF2 missed our pass mark (0.2 eV and 25%, with differences under 50% off and 85% right in sign). RPBE met it. Trends between faces are barely tested. No measured case had a halogen, a precursor or a large ligand, or was on Mo or a silicide.", "A random 162 steps were searched again on PET-MAD alone, about three times as hard and from another seed. In rev-vdW-DF2 its top was over 0.1 eV lower (about 14% of a typical barrier) in 24, and that much higher in 11. Only 10 of the lower ones were converged saddles that lead to the products, and those were at most 0.5 eV lower.", "As a test of the program alone, VASP made r²SCAN+rVV10 single points on the same structures for 1099 steps of smaller fragments without spin. Its barriers differed from our DFT code's by a mean 0.004 eV (0.6% of their mean size), and by at most 0.03."], "outcome": "The top is a saddle that was converged on DFT's forces, with a negative curvature along its mode. DFT relaxations from its two sides gave the structures before and after it. Those could stop at 0.05 eV/Å, so either may be a shelf and no true minimum.", "top_above_the_reactants_eV": {"rev-vdW-DF2": 0.06, "r²SCAN+rVV10": 0.05, "optB88-vdW": 0.11, "RPBE": 0.1, "range": "0.06 eV, of values near zero (0.06 eV without RPBE)"}, "reaction_energy_eV": {"rev-vdW-DF2": -1.0, "r²SCAN+rVV10": -1.04, "optB88-vdW": -0.96, "RPBE": -0.94, "range": "0.10 eV, 10% of their mean size (0.08 eV without RPBE)", "signs": "agree"}, "rates": {"about": "By transition-state theory, at kT/h over the highest in free energy of the top and the two sides, with no tunnelling, diffusion or count of equivalent paths. Where two fragments meet, a constant is per site, and is to be multiplied by both coverages. The adsorbate's atoms vibrate harmonically on a rigid slab, with imaginary modes and those under 50 cm⁻¹ raised to that, which understates the entropy of what is loosely bound.", "°C": [200, 300, 400], "forward": {"rev-vdW-DF2_zero_point_change_to_the_top_eV": -0.1, "rev-vdW-DF2_prefactor_over_the_top_at_300_°C_per_s": "5.1e+12", "log10_rate_constant_per_s": {"rev-vdW-DF2": [13.0, 13.1, 13.1], "r²SCAN+rVV10": [13.0, 13.1, 13.1], "optB88-vdW": [12.6, 12.7, 12.7], "RPBE": [12.7, 12.7, 12.8], "range": [0.4, 0.4, 0.4], "range_without_RPBE": [0.4, 0.4, 0.4]}}, "backward": {"rev-vdW-DF2_zero_point_change_to_the_top_eV": -0.01, "rev-vdW-DF2_prefactor_over_the_top_at_300_°C_per_s": "8.2e+12", "log10_rate_constant_per_s": {"rev-vdW-DF2": [1.5, 3.6, 5.0], "r²SCAN+rVV10": [1.1, 3.3, 4.8], "optB88-vdW": [1.6, 3.6, 5.0], "RPBE": [1.9, 3.9, 5.2], "range": [0.8, 0.6, 0.4], "range_without_RPBE": [0.5, 0.3, 0.2]}}}, "in_rev-vdW-DF2": {"apart": {"CH3CHCH*": "C to 2 Ir (×2); H to 1 Ir", "CH3CCH*": "C to 2 Ir (×2)", "H*": "H to 2 Ir"}, "along_the_path": {"before": {"eV_against_the_top_on_the_structures_mesh": -0.06, "parting_C3–H4_Å": 1.19, "bonded": "C to 2 Ir (×2); H to 1 Ir"}, "top": {"eV_against_the_top_on_the_structures_mesh": 0.0, "parting_C3–H4_Å": 1.41, "bonded": "C to 2 Ir (×2); H to 1 Ir"}, "after": {"eV_against_the_top_on_the_structures_mesh": -0.46, "parting_C3–H4_Å": 2.4, "bonded": "C to 2 Ir (×2); H to 2 Ir"}}, "at_the_top": {"bonds_to_the_slab_Å": {"C1–Ir(s)": [2.03, 2.15], "C3–Ir(s)": [2.17, 2.21], "H4–Ir(s)": [1.75]}, "own_bonds_Å": {"C1–H2": 1.1, "C1–C3": 1.44, "C3–C5": 1.51, "C5–H6": 1.1, "C5–H7": 1.1, "C5–H8": 1.1}, "bader_charge_e": -0.26, "bader_charges_e": {"C1": -0.24, "H2": 0.07, "C3": -0.22, "H4": 0.01, "C5": 0.04, "H6": 0.03, "H7": 0.03, "H8": 0.03}, "work_function_eV": {"clean": 5.81, "with_it": 5.21}, "d_band_centre_of_the_bonded_atoms_when_clean_eV": -2.02, "largest_move_of_a_slab_atom_Å": 0.15, "wavenumbers_cm-1": "618i 122 144 197 279 319 399 464 635 681 804 920 997 1007 1122 1241 1349 1407 1421 1561 2928 2992 2995 3011", "structure_Å": "C1 0.00 0.00 1.61; H2 -0.10 -0.68 2.47; C3 1.01 1.03 1.71; H4 0.28 2.19 1.40; C5 1.82 1.20 2.97; H6 1.33 1.93 3.64; H7 2.83 1.57 2.75; H8 1.89 0.24 3.51; Ir(s) -1.32 -0.26 0.09; Ir(s) 1.50 -0.35 0.11; Ir(s) 1.41 2.48 0.09"}}, "run_times": ["a search for a fragment's poses with the learned potential PET-MAD (88 atoms): 588 s on 16 vCPUs (AMD EPYC).", "a search for a step's saddles with the learned potential PET-MAD (88 atoms): 853 s on 16 vCPUs (Intel Xeon).", "rev-vdW-DF2 search for a saddle and its ends in our DFT code, with the learned potential PET-MAD choosing the steps, 2 runs (88 atoms): 417 to 1,158 s each on 16 vCPUs (AMD EPYC, Intel Xeon).", "rev-vdW-DF2 relaxation of a slab in our DFT code (80 atoms): 58 s on 16 vCPUs (Intel Xeon).", "rev-vdW-DF2 single point on a slab in our DFT code, with a search for lower electronic states, 3 runs (80 to 88 atoms): 29 to 641 s each on 16 vCPUs (AMD EPYC).", "r²SCAN+rVV10 single point on a slab in our DFT code, with a search for lower electronic states, 2 runs (80 to 88 atoms): 193 to 207 s each on 16 vCPUs (AMD EPYC).", "optB88-vdW single point on a slab in our DFT code, with a search for lower electronic states, 2 runs (80 to 88 atoms): 49 to 107 s each on 16 vCPUs (AMD EPYC).", "RPBE single point on a slab in our DFT code, with a search for lower electronic states, 2 runs (80 to 88 atoms): 56 to 90 s each on 16 vCPUs (AMD EPYC).", "searches for saddles and their ends with a learned potential, and not DFT (88 atoms): 34 s on one shared H100.", "rev-vdW-DF2 force constants of an adsorbate by finite differences in our DFT code, 2 runs (88 atoms): 909 to 1,908 s each on 16 vCPUs (Intel Xeon)."]}